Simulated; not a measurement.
{"formula": "AgAuCl4", "space_group": "C2/c", "property": "point defect", "of": {"defect": "Au on Ag's site"}, "method": {"name": "HSE06 supercell at one k-point, with the atoms held where r²SCAN+rVV10 left them after a search in PBEsol, and corrected for its size", "program": "VASP 6.6.1, with our DFT code for the band gap and the permittivities, and pydefect 0.10.1 for the correction"}, "notes": ["Charges from +4 to −2 were calculated, in a supercell of 60 atoms whose images lie 11.8 Å apart. There, at one mean-value k-point, away from Γ, VASP relaxed 27 defect structures with PBEsol, and then, with r²SCAN+rVV10, the best at each charge that the defect held. A relaxation stops, often at its first step in the second functional, once it is predicted to gain under 4 meV more in the first or 8 meV in the second, and that gain is counted. One that runs out of steps may have up to 50 meV left. The size correction (after Kumagai and Oba) uses a static permittivity of 5.8 to 8.4 by axis.", "VASP then ran HSE06 on three of the defect's structures and on the perfect cell, with the atoms held. Those are the states that were stable in r²SCAN or might become so, with any other spin that lay lowest in PBEsol but that neither of the two could hold, and the hybrid hasn't tested any other charge. The valence-band top is the perfect cell's highest level, moved by r²SCAN's step from its k-point to the true top, and the gap of 1.8 eV is HSE06's by our DFT code. These values leave out spin–orbit coupling, which widens the ground state's gap by 0.03 eV.", "The remaining notes are on the crystal's structure and ground state.", "r²SCAN+rVV10 puts Cu's and Ag's filled d levels too high, so such a compound's gap is typically 1 to 2 eV too narrow, and can close."], "caution": "Some of these results are doubtful; see the notes after them.", "values": {"stable_charges": null, "transition_levels": null}, "structure": {"cell": {"a": 12.405, "b": 4.024, "c": 13.041, "beta": 117.84}, "sites": [["Ag", "4e", 0, 0.4836, 0.25], ["Au", "4a", 0, 0, 0], ["Cl", "8f", 0.1206, 0.016, 0.4087], ["Cl", "8f", 0.1404, 0.3197, 0.6502]], "relaxed_in": "r²SCAN+rVV10", "starting_structure": "a measured one from the Crystallography Open Database"}, "ground_state": {"method": "r²SCAN+rVV10", "program": "our DFT code", "energy_above_hull_meV_per_atom": 0, "magnetic_order": "none"}, "notes_on_the_results": {"notes": ["Its levels in HSE06 aren't settled, since not every run finished soundly.", "Counting from the valence-band top, the study from r²SCAN+rVV10's energies, in the same gap, has (+1/0) at 0.49 eV.", "These further numbers aren't settled. By HSE06's own states, at +1 and 0, (+1/0) lies 0.39 eV above the valence-band top."], "on_the_method": {"known_error": "This sort of defect wasn't checked systematically, but donors' levels deeper than 0.1 eV were 0.3 eV from measured ones on average, and anion vacancies' 0.5 eV."}}, "run_times": {"this_property": ["Our DFT code, r²SCAN single point, 2 runs (12 atoms): 18 s (36 k-points) and 40 s (162 k-points) on 4 vCPUs (AMD EPYC).", "Our DFT code, r²SCAN single point with band energies (12 atoms, 108 k-points, bands at 146 k-points): 13 s on 16 vCPUs (AMD EPYC).", "Our DFT code, r²SCAN single point with band energies (12 atoms, 108 k-points, bands at 5 k-points): 27 s on 4 vCPUs (AMD EPYC).", "Our DFT code, HSE06 single point with band energies (12 atoms, 64 k-points, bands at 1 k-point): 3.6 min on 16 vCPUs (Intel Xeon).", "Our DFT code, r²SCAN single point with band energies (12 atoms, 100 k-points, bands at 4 k-points): 12 s on 4 vCPUs (Intel Xeon).", "Our DFT code, r²SCAN DFPT Γ-point phonons, permittivity and Born charges with their ground state (12 atoms, 162 k-points, further k-points of its own for the field's response): 90 s on 16 vCPUs (Intel Xeon).", "pydefect, finite-size charge corrections, 29 runs: 2 to 4 s each on 4 vCPUs, summing to 80 s.", "Its runs, timed or not, include those on the perfect crystal, and the semilocal search for the defect's structures."]}}